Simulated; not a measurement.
{"formula": "FePd4Zn", "space_group": "P4/mmm", "property": "band gap", "method": {"name": "HSE06, without phonons or spin–orbit coupling", "program": "dft", "known_error": "In our tests HSE06 closed several narrow gaps, of up to 0.3 eV, and an optical one of 0.75 eV. A zero can also be false where the real crystal has a lower symmetry."}, "notes": ["The remaining notes are on the crystal's structure and ground state.", "r²SCAN puts the magnetic metals Cr, Fe and Co too low in energy beside many of their compounds, so one that has been made can seem unstable, most of all where that element is among its competing phases.", "r²SCAN can give a metal moments that are too large, or that the real one lacks, and can choose the wrong order."], "caution": "The crystal's structure or ground state is in some doubt; see the notes after the results.", "values": {"band_gap_eV": 0.0}, "structure": {"cell": {"a": 2.896, "c": 10.226}, "sites": [["Fe", "1a", 0, 0, 0], ["Pd", "2g", 0, 0, 0.3452], ["Pd", "2h", 0.5, 0.5, 0.1548], ["Zn", "1d", 0.5, 0.5, 0.5]], "relaxed_in": "r²SCAN", "starting_structure": "a calculated one from the Alexandria database"}, "ground_state": {"method": "r²SCAN", "program": "dft", "energy_above_hull_meV_per_atom": 11, "band_gap_eV": 0.0, "magnetic_order": "antiferromagnetic", "kind_of_order_is_decided_in_this_method": false}, "notes_on_the_results": {"notes": ["The remaining notes are on the crystal's structure and ground state.", "The magnetic order is undecided, since the lowest states are too close to rank with confidence."]}, "run_times": {"this_property": ["HSE06 single point with band energies (12 atoms, 98 k-points, bands at 11 k-points, spin-polarised): 37 s on 16 vCPUs (AMD EPYC).", "HSE06 single point (12 atoms, 98 k-points, spin-polarised): 23 s on 16 vCPUs (AMD EPYC).", "Together these used 16 vCPU-minutes."]}}